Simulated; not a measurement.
{"title": "Ga(CH₃)₂* → GaCH₃* + CH₃(g), at a surface Sb atom on GaSb(110)", "sort": "desorption of a radical", "process": "epitaxy on GaSb from the vapour, or its doping, pretreatment or contamination", "equation": "Ga(CH₃)₂* → GaCH₃* + CH₃(g)", "surface": "GaSb(110): unreconstructed, and the face of cleavage rather than the usual one of growth. It is clean but for the reacting site. The site is two bonded surface atoms (Ga and Sb), of which the first bears CH₃ and the second Ga(CH₃)₂. The step takes place at the second of those two atoms. In the equation, * marks a group on the surface.", "series": [{"series": "desorption of a radical, as the crystal changes (reaction: Ga(CH₃)₂* → GaCH₃* + CH₃(g); face: (110); cover of the other sites: none; group's atom: the anion; other atom's group: CH₃)", "what_changes": "the crystal", "here": "GaSb, at a surface Sb atom"}, {"series": "desorption of a radical, as the reaction changes (crystal: GaSb; face: (110); cover of the other sites: none; other atom's group: CH₃; at a surface Sb atom)", "what_changes": "the reaction", "here": "Ga(CH₃)₂* → GaCH₃* + CH₃(g)"}], "method": {"slab": "The slab has 5 atomic layers, and was built at the bulk's r²SCAN+rVV10 lattice constants. Its lowest layer is held, as is the underside's ending of H. The top's reconstruction and cover were chosen, and weren't tested against others. For this record DFT relaxed all but the 24 held atoms of the slab's 85 (Ga₃₁Sb₃₀C₃H₂₁), in a periodic cell of 12.95 by 12.21 Å at 90° (1.58 nm²) that is 27.5 Å high.", "dft": "Plane-wave PAW DFT in our DFT code, with a cutoff of 510 eV (around which the plane waves fade out), a 2×2 mesh of k-points shifted from Γ by 0.5 and 0.5 of a step, Gaussian smearing of 0.02 eV and a dipole correction. Each gas is one molecule in a box, at the same cutoff. Structures were converged on r²SCAN+rVV10's own forces, to 0.03 eV/Å unless a doubt says otherwise, by our optimiser, in which a learned potential only chooses the next point. Each energy is then a single point with a search for lower electronic states, magnetic ones included. The values in HSE06-D3(BJ), rev-vdW-DF2, RPBE and ωB97M-V are such single points on r²SCAN+rVV10's structures, and not those methods' own minima or saddles. RPBE has no dispersion term, so can put a state that dispersion binds, as it does a large adsorbed molecule, far too high.", "search": "Where a state's sites or forms were searched, that was done with the potential PET-MAD (PET-MAD-S 1.6, learned from r²SCAN without spin), with D3(BJ) added. DFT relaxed the lowest few, and its lowest is given, passing over any that were seen to have split or swapped atoms. A lower form may exist.", "warnings": "The optimiser's points go through the program's interface for dynamics, which can warn of a trajectory's energy whenever the search jumps to an unrelated structure. A real change of electronic state at a given structure shows against its single point, and is then listed as a doubt."}, "known_errors": ["Too few measurements were found to check this sort of step. Against the measured barrier to methyl's desorption from GaAs(001), whose face and coverage needn't be ours, r²SCAN+rVV10 was 0.37 eV too low (19% of its size). On the same structures the error was 0.26 eV (13%) in HSE06-D3(BJ), 0.36 eV (18%) in rev-vdW-DF2, 0.74 eV (38%) in RPBE.", "On our structures, mostly of non-metals, VASP's single points repeated 133 of r²SCAN+rVV10's barriers to 0.008 eV on average (1% of their mean size), and 159 reaction energies to 0.012 eV (1%). A finer k-mesh moved such values by under 0.01 eV on average (under 1%), and by 0.17 eV at most.", "Energies are electronic ones, extrapolated to no smearing, with no zero-point, thermal or entropy terms and no spin–orbit coupling. They hold for this slab and coverage, and the slab's size wasn't varied for this case."], "doubts": ["Some of these results are doubtful; see the notes after them."], "values": [{"quantity": "desorption energy", "definition": "The energy that it takes to break the Ga–C bond and carry the radical to the gas, with the surface relaxed before and after. No path between the two was calculated.", "eV": {"r²SCAN+rVV10": 2.43, "HSE06-D3(BJ)": 2.71, "rev-vdW-DF2": 2.41, "RPBE": 1.87}, "agreement": "The slab's 3 methods with dispersion agree on the sign, and span 0.30 eV, or 12% of r²SCAN+rVV10's value. RPBE, without dispersion, has the same sign as r²SCAN+rVV10."}], "states": {"about": "All of these are r²SCAN+rVV10's, unless a key names another method. An atom's number is its place in the cell, and a bonded neighbour is any atom within about 1.3 times the sum of the covalent radii, which at a saddle can be a mere contact. Atoms' moments are Hirshfeld's. A slab's gap and edges are those of the whole thin slab at its k-points, surface states and underside included, so they aren't the material's own. Those points omit Γ, so they can overstate even the slab's gap, and serve only to compare states. Where a molecule has no bound empty level, its LUMO is a state of its box. The dipole is the whole cell's, and is positive where its positive end is on top.", "each": [{"state": "the surface before", "formula": "Ga₃₁Sb₃₀C₃H₂₁", "forms_relaxed_by_dft": 2, "bonded_neighbours_Å": {"Ga77": "C82 1.96, C78 1.96, Sb4 2.62", "C78": "H80 1.09, H81 1.09, H79 1.09, Ga77 1.96"}, "bader_charges_e": {"Ga77": 1.04, "C78": -0.43}, "gap_eV": {"r²SCAN+rVV10": 1.38, "HSE06-D3(BJ)": 1.73}, "band_edges_from_the_vacuum_eV": {"r²SCAN+rVV10": {"highest_filled": -4.74, "lowest_empty": -3.36}, "HSE06-D3(BJ)": {"highest_filled": -4.89, "lowest_empty": -3.16}}, "dipole_e_Å": 0.3, "positions_Å": "Sb4 2.21 4.50 15.99; Ga77 2.05 2.38 17.53; C78 3.77 1.66 18.13; H79 4.14 2.27 18.96; H80 3.67 0.63 18.48; H81 4.54 1.72 17.35; C82 0.32 1.69 18.10"}, {"state": "the surface after", "formula": "Ga₃₁Sb₃₀C₂H₁₈", "forms_relaxed_by_dft": 2, "bonded_neighbours_Å": {"Ga77": "C78 1.97, Ga1 2.50, Sb4 2.81"}, "bader_charges_e": {"Ga77": 0.63}, "moments_muB": {"cell": 1.0, "Sb12": 0.53}, "gap_eV": {"r²SCAN+rVV10": 0.39, "HSE06-D3(BJ)": 0.65}, "band_edges_from_the_vacuum_eV": {"r²SCAN+rVV10": {"highest_filled": -4.85, "lowest_empty": -4.46}, "HSE06-D3(BJ)": {"highest_filled": -4.99, "lowest_empty": -4.34}}, "dipole_e_Å": 0.18, "positions_Å": "Ga1 0.29 0.26 16.05; Sb4 2.08 4.22 16.11; Ga77 0.41 2.36 17.40; C78 0.16 2.86 19.28"}, {"state": "CH₃ in the gas", "formula": "CH₃", "bonded_neighbours_Å": {"C1": "H4 1.08, H3 1.08, H2 1.08"}, "bader_charges_e": {"C1": -0.1}, "moments_muB": {"molecule": 1.0, "C1": 0.82}, "homo_lumo_gap_eV": {"r²SCAN+rVV10": 3.84, "HSE06-D3(BJ)": 4.4}}]}, "notes_on_the_results": {"doubts": ["As DFT relaxed the state “the surface after”, Ga1–Ga77 formed."]}, "run_times": ["relaxations with the learned potential PET-MAD and D3(BJ), 2 runs (81 to 85 atoms): 52 to 64 s each on 8 vCPUs (AMD EPYC).", "r²SCAN+rVV10 relaxation in our DFT code, with the learned potential PET-MAD choosing the steps, 4 runs (81 to 85 atoms): 318 to 1,405 s each on 16 vCPUs (AMD EPYC, Intel Xeon).", "r²SCAN+rVV10 single point in our DFT code, with a search for lower electronic states, 4 runs (81 to 85 atoms): 173 to 617 s each on 16 vCPUs (AMD EPYC, Intel Xeon).", "rev-vdW-DF2 single point in our DFT code, with a search for lower electronic states, 2 runs (81 to 85 atoms): 343 to 370 s each on 16 vCPUs (AMD EPYC 9755, Intel Xeon).", "RPBE single point in our DFT code, with a search for lower electronic states, 2 runs (81 to 85 atoms): 192 to 298 s each on 16 vCPUs (AMD EPYC, Intel Xeon).", "HSE06-D3(BJ) single point in our DFT code, with a search for lower electronic states, 2 runs (81 to 85 atoms): 27 s each on one H100.", "ωB97M-V single point in our DFT code, with a search for lower electronic states (85 atoms): 87 s on one H100.", "r²SCAN+rVV10 relaxation of a molecule in our DFT code, with the learned potential PET-MAD choosing the steps (4 atoms): 38 s on 8 vCPUs (AMD EPYC).", "r²SCAN+rVV10 single point of a molecule in our DFT code, with a search for lower electronic states (4 atoms): 19 s on 8 vCPUs (AMD EPYC).", "rev-vdW-DF2 single point of a molecule in our DFT code, with a search for lower electronic states (4 atoms): 12 s on 8 vCPUs (AMD EPYC).", "RPBE single point of a molecule in our DFT code, with a search for lower electronic states (4 atoms): 8 s on 8 vCPUs (AMD EPYC).", "HSE06-D3(BJ) single point of a molecule in our DFT code, with a search for lower electronic states (4 atoms): 12 s on 8 vCPUs (AMD EPYC).", "ωB97M-V single point of a molecule in our DFT code, with a search for lower electronic states (4 atoms): 27 s on 8 vCPUs (AMD EPYC)."]}